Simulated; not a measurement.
{"formula": "AgP15", "space_group": "P-1", "property": "point defect", "of": {"defect": "C on P's site", "site": ["P", "2i", 0.1206, 0.6519, 0.6434]}, "method": {"name": "HSE06 supercell at one k-point, with the atoms held where r²SCAN+rVV10 left them after a search in PBEsol, and corrected for its size", "program": "VASP 6.6.1, with our DFT code for the band gap and the permittivities, and pydefect 0.10.1 for the correction", "known_error": "Only two deep acceptors' levels were checked, which were 0.06 and 0.13 eV deeper than measured."}, "notes": ["Only the nearest neighbours are listed, so longer bonds may be left out.", "The remaining notes are on the crystal's structure and ground state.", "The gap in r²SCAN+rVV10 is typically 20 to 30% too narrow, by our tests."], "structure": {"cell": {"a": 6.986, "b": 8.995, "c": 11.19, "alpha": 100.17, "beta": 99.12, "gamma": 106.04}, "sites": [["Ag", "2i", 0.1678, 0.2754, 0.5006], ["P", "2i", 0.0398, 0.8372, 0.3475], ["P", "2i", 0.0568, 0.4525, 0.2275], ["P", "2i", 0.1099, 0.2362, 0.8538], ["P", "2i", 0.1206, 0.6519, 0.6434], ["P", "2i", 0.1682, 0.8271, 0.0722], ["P", "2i", 0.1813, 0.4949, 0.9027], ["P", "2i", 0.1966, 0.0773, 0.1479], ["P", "2i", 0.2446, 0.6856, 0.3464], ["P", "2i", 0.2684, 0.0797, 0.3506], ["P", "2i", 0.2797, 0.8825, 0.7758], ["P", "2i", 0.3667, 0.5488, 0.6286], ["P", "2i", 0.4111, 0.7758, 0.21], ["P", "2i", 0.459, 0.5674, 0.8262], ["P", "2i", 0.449, 0.9979, 0.651], ["P", "2i", 0.4857, 0.177, 0.095]], "relaxed_in": "r²SCAN+rVV10", "starting_structure": "a calculated one from the Materials Project"}, "values": {"host_band_gap_eV": 1.65, "stable_charges": [0, -1], "transition_levels": [{"charges": "0/-1", "above_valence_band_eV": 0.6, "below_conduction_band_eV": 1.04}]}, "ground_state": {"method": "r²SCAN+rVV10", "program": "our DFT code", "energy_above_hull_meV_per_atom": 6, "magnetic_order": "none"}, "notes_on_the_results": {"notes": ["Charges from +1 to −1 were calculated, in a supercell of 64 atoms whose images lie 9.7 Å apart. There, at one k-point, VASP relaxed nine defect structures with PBEsol, and then, with r²SCAN+rVV10, the best at each charge that the defect held. A relaxation stops, often at its first step in the second functional, once it is predicted to gain under 4 meV more in the first or 8 meV in the second, and that gain is counted. One that runs out of steps may have up to 50 meV left. The size correction (after Kumagai and Oba) uses a static permittivity of 8.7 to 13.1 by axis. Of three sites it is on the one that is lowest at a charge of −1, by 0.02 and 0.59 eV in PBEsol. Its other charges were started only there, and on another site its levels may differ. Of the 15 sites that P has, only three were calculated.", "VASP then ran HSE06 on three of the defect's structures and on the perfect cell, with the atoms held. Those are the states that were stable in r²SCAN or might become so, and the hybrid hasn't tested any other charge. The valence-band top is the perfect cell's highest level, moved by r²SCAN's step from its k-point to the true top, and the gap of 1.6 eV is HSE06's by our DFT code.", "As the Fermi level rises through the gap, the defect's charge goes from 0 to −1. (0/−1) lies 0.60 eV above the valence-band top and 1.04 eV below the conduction-band bottom. No positive state was found to be stable in the gap (though the crossing (+1/0) lies only 0.29 eV inside the valence band).", "Counting from the valence-band top, the study from r²SCAN+rVV10's energies, in the same gap, has (0/−1) at 0.61 eV.", "At a charge of −1, it has 3 P at 1.83 Å, where P had 3 P at 2.18 to 2.22 Å. At a charge of 0, with one unpaired electron and 49% of the atoms' spin on one P, it has 3 P at 1.80 to 1.84 Å, where P had 3 P at 2.18 to 2.22 Å."]}, "run_times": {"this_property": ["Our DFT code, r²SCAN single point (32 atoms, 18 k-points): 18 s on 4 vCPUs (Intel Xeon 6975P-C).", "Our DFT code, r²SCAN single point (32 atoms, 72 k-points): 4 s on one H100 GPU.", "Our DFT code, r²SCAN single point with band energies, 3 runs (32 atoms, 18 k-points): from 4 s (bands at 30 k-points) to 5 s (bands at 82 k-points) on one H100 GPU, summing to 14 s.", "Our DFT code, r²SCAN single point with band energies (32 atoms, 18 k-points, bands at 15 k-points): 47 s on 4 vCPUs (Intel Xeon 6975P-C).", "Our DFT code, r²SCAN single point with band energies, 2 runs (32 atoms): 8 s (18 k-points, bands at 15 k-points) and 19 s (30 k-points, bands at 4 k-points) on 16 vCPUs.", "Our DFT code, HSE06 single point with band energies (32 atoms, 18 k-points, bands at 4 k-points): 8.5 min on 32 vCPUs (Intel Xeon).", "Our DFT code, r²SCAN DFPT Γ-point phonons, permittivity and Born charges with their ground state (32 atoms, 48 k-points, 480-point k-mesh for the field's response in a reduced basis): 62 min on 32 vCPUs (AMD EPYC).", "pydefect, finite-size charge corrections, 10 runs: 2 to 4 s each on 4 vCPUs, summing to 27 s.", "Its runs, timed or not, include those on the perfect crystal, and the semilocal search for the defect's structures."]}}